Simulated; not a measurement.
{"title": "The resistivity that dilute Ta adds to Mo", "method": "Plane-wave PAW DFT in our DFT code, at 570 eV with a Fermi–Dirac smearing of 0.1 eV. In a small cell of 64 sites, r²SCAN relaxed each defect from one or more shaken starts with no symmetry, and the lowest end was searched for lower electronic and magnetic states in each functional but LAK, which is run without spin, and only where r²SCAN finds no moment. A moment that gains under 0.01 eV is dropped. That form, and up to two within 0.2 eV of it, were then relaxed with their symmetry held in a large cell of 216 sites at the crystal's own lattice, which chose between them. The resistivity is that of a lone defect in the infinite metal, to all orders in the large cell's self-consistent potential (on 4×4×4 k-points), and is averaged over its equivalent sites and orientations. One at.% is one defect for each 100 of the crystal's atoms. PBEsol, RPBE and LAK take the same structure, scaled to their own volume of the crystal. It's the cold, dilute limit, with no phonons, clusters or Kondo effect, and with no spin–orbit coupling unless that is named.", "our tests": "In our r²SCAN tests on about ten symmetric defects in six good metals, a denser mesh or a smearing of 0.04 eV changed the resistivity by at most 2%, and a cell of half the size by at most 4% (or 5% for one very weak scatterer). On 28 impurities' places, about twice as many fresh starts of the same kinds found nothing lower by more than about 0.01 eV, but other kinds of start often did. The functionals' spread is no bound on the error. Where H, B, C, N, O, F, P, S, Cl or Ar stands for a host atom, it was also searched from farther off that site. That found a lower form or pair at about one site in five, as their records say. Other guests had that search only in a few roomy hosts. About 600 of the searched sites also had a wider search in VASP, which led to a still lower form or pair at about 4% of them, so some of the rest probably have one too.", "lab check": "This method passed its lab check on elemental metals. The main method differed from the measured residual resistivities of 67 solutes and vacancies, in 12 elemental metals, by 30% on average, where our limit for passing is 35%. The 6 vacancies were off by a factor of 1.6 on average (5 too high), and the 12 solutes in cobalt by a factor of 1.6 on average (11 too low). The worst was a magnetic solute, too low by a factor of 4.9 in r²SCAN, but within a quarter in three other functionals. The main method differed from 6 less certain values, among them Ru's only two, by a factor of 2.3 on average. We found no measurement for Rh, Ir or a compound.", "host": {"formula": "Mo", "structure": "bcc", "space group": "Im-3m (229)", "a, b and c in r²SCAN, Å": [3.151, 3.151, 3.151]}, "defects": [{"defect": "Ta on the Mo site", "the added resistivity in the dilute limit, in µΩ·cm per at.%, as a mean over directions": {"r²SCAN": 0.306, "PBEsol": 0.284, "RPBE": 0.307, "LAK": 0.373}, "the methods' range, as % of their mean": 28, "that resistivity from the small cell, in r²SCAN": {"relaxed": 0.294, "with the host's atoms left on their sites": 0.238, "relaxed, with spin–orbit coupling": 0.367}, "the relaxed defect, in r²SCAN": {"nearest atoms' distances from it, Å (and those of their sites in the perfect crystal)": ["8 Mo at 2.75 (2.73)", "6 Mo at 3.15 (3.15)"], "largest move of a host atom, Å": 0.02, "swelling of the crystal at a fixed number of sites, Å³, from the stress": 2.0, "Bader charge, e": 0.61}, "search": {"starts": 1}, "doubts": ["Some of these results are doubtful; see the notes after them."], "notes_on_the_results": {"doubts": ["Spin–orbit coupling, which these values lack, raises the small cell's by 25%."]}}], "series": ["The resistivity of Ta in place of an atom in conductors for wiring", "The resistivity of foreign atoms on the Mo site of Mo"], "structures, in r²SCAN": {"crystal": {"primitive vectors, Å": [[-1.5755, 1.5755, 1.5755], [1.5755, -1.5755, 1.5755], [1.5755, 1.5755, -1.5755]], "atoms, Å": ["Mo 0 0 0"], "supercell, in primitive vectors": [[6, 0, 0], [0, 6, 0], [0, 0, 6]]}, "Ta on the Mo site": {"place in the crystal, Å": [0.0, 0.0, 0.0], "nearest atoms, from there": ["Ta 0 0 0", "Mo 1.588 1.588 -1.588", "Mo -1.588 -1.588 1.588", "Mo 1.588 -1.588 1.588", "Mo -1.588 1.588 -1.588", "Mo -1.588 1.588 1.588", "Mo 1.588 1.588 1.588", "Mo 1.588 -1.588 -1.588", "Mo -1.588 -1.588 -1.588", "Mo 3.155 0 0", "Mo -3.155 0 0", "Mo 0 3.155 0", "Mo 0 0 3.155", "Mo 0 -3.155 0", "Mo 0 0 -3.155", "Mo 0 -3.156 3.156", "Mo 0 3.156 -3.156", "Mo -3.156 0 3.156", "Mo 3.156 3.156 0", "Mo 3.156 0 3.156", "Mo -3.156 3.156 0", "Mo 0 3.156 3.156", "Mo 0 -3.156 -3.156", "Mo 3.156 0 -3.156", "Mo 3.156 -3.156 0", "Mo -3.156 0 -3.156", "Mo -3.156 -3.156 0"]}}, "run_times": ["r²SCAN relaxation of the perfect crystal in our DFT code (1 atoms): 5 s on 8 vCPUs (AMD EPYC).", "r²SCAN relaxations from several starts, without symmetry, in our DFT code (64 atoms): 885 s on 16 vCPUs (AMD EPYC).", "r²SCAN search for lower electronic states in our DFT code (64 atoms): 988 s on 16 vCPUs (AMD EPYC).", "PBEsol stresses of the perfect crystal, for its volume, in our DFT code (1 atoms): 10 s on 8 vCPUs (AMD EPYC).", "PBEsol search for lower electronic states in our DFT code (64 atoms): 268 s on 16 vCPUs (AMD EPYC).", "RPBE stresses of the perfect crystal, for its volume, in our DFT code (1 atoms): 6 s on 8 vCPUs (AMD EPYC).", "RPBE search for lower electronic states in our DFT code (64 atoms): 459 s on 16 vCPUs (AMD EPYC).", "r²SCAN relaxation in our DFT code (216 atoms): 158 s on 16 vCPUs (AMD EPYC).", "r²SCAN residual resistivity in our DFT code, 3 runs (64 to 216 atoms): 54 to 668 s each on 16 vCPUs (AMD EPYC).", "PBEsol residual resistivity in our DFT code (216 atoms): 454 s on 16 vCPUs (AMD EPYC).", "RPBE residual resistivity in our DFT code (216 atoms): 389 s on 16 vCPUs (AMD EPYC).", "LAK stresses of the perfect crystal, for its volume, in our DFT code (1 atoms): 7 s on 8 vCPUs (AMD EPYC).", "LAK residual resistivity in our DFT code, in which at least one calculation stopped for want of memory: 496 s on 16 vCPUs (AMD EPYC).", "LAK residual resistivity in our DFT code (216 atoms): 25 s on one H200.", "r²SCAN+SOC residual resistivity in our DFT code (64 atoms): 390 s on 16 vCPUs (AMD EPYC).", "r²SCAN single point on the perfect supercell in our DFT code, 2 runs (64 to 216 atoms): 11 to 58 s each on 16 vCPUs (AMD EPYC).", "PBEsol single point on the perfect supercell in our DFT code (216 atoms): 51 s on 16 vCPUs (AMD EPYC).", "RPBE single point on the perfect supercell in our DFT code (216 atoms): 58 s on 16 vCPUs (AMD EPYC).", "r²SCAN stresses of the perfect crystal, for its volume, in our DFT code (1 atoms): 6 s on 8 vCPUs (AMD EPYC)."]}